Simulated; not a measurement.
{"formula": "Ca2Nb2O7", "space_group": "Fd-3m", "property": "surface energy and band edges", "of": {"face": "(3 1 1)", "terminations": ["O, with 2 O at 0.97 Å beneath it as cut", "3 O, with O at 0.45 Å beneath it as cut"]}, "method": {"name": "r²SCAN on a slab", "program": "dft"}, "notes": ["The cut isn't flat, but goes round some atoms.", "The cut breaks 15.5 Ca–O (2.26 to 2.65 Å) and 7.8 Nb–O (1.97 Å) bonds per nm², for the two new faces together.", "The slab's two sides differ, so its energy and stress are their means, and any pair of numbers is in the order of the terminations.", "The slab is bare and stoichiometric. A learned potential (PET-OMat) chose its cut.", "The remaining notes are on the crystal's structure and ground state.", "A real form can lie above another if it is made at high pressure or temperature. DFT can also misrank two forms, as r²SCAN puts rutile above anatase, and hcp Co above bcc.", "The gap in r²SCAN is typically 20 to 30% too narrow, by our tests."], "caution": "Some of these results are doubtful; see the notes after them.", "structure": {"origin_choice": 2, "cell": {"a": 10.435}, "sites": [["Ca", "16c", 0, 0, 0], ["Nb", "16d", 0.5, 0.5, 0.5], ["O", "8a", 0.125, 0.125, 0.125], ["O", "48f", 0.4325, 0.125, 0.125]], "relaxed_in": "r²SCAN", "starting_structure": "a calculated one from the Materials Project", "slab": {"atoms": 132, "thickness_A": 18.9, "surface_cell": {"a": 7.38, "b": 12.78, "gamma": 106.8}}}, "values": {"mean_surface_energy_J_per_m2": null, "ionisation_energy_eV": null, "electron_affinity_eV": null}, "ground_state": {"method": "r²SCAN", "program": "dft", "energy_above_hull_meV_per_atom": 40, "magnetic_order": "none"}, "notes_on_the_results": {"notes": ["As cut, the slab has an electric field inside, from a polar cut or from charge that passes between its sides, and it wasn't relaxed. Another termination of this face needn't have one. Such a field tilts a slab's levels, and makes its energy depend on its thickness. So its figures are unreliable, and none is given as a value.", "The remaining notes are on the crystal's structure and ground state.", "The crystal lies 40 meV per atom above another structure of this formula, in space group Pna2_1."], "on_the_method": {"known_error": "None applies, since it gives no value."}}, "run_times": {"this_property": ["The learned potential PET-OMat, first guess at the structure, which DFT may not use (22 atoms): 10 s on 4 vCPUs (Intel Xeon).", "The learned potential PET-OMat, screening and relaxations of candidate slabs, 6 runs (at most 128 atoms): from 1.9 min (1 face) to 7.7 min (7 faces) on 16 vCPUs, summing to 23 min.", "r²SCAN single point, 21 runs: from 22 s (22 atoms, 99 k-points) to 22 min (176 atoms, 32 k-points, cell with vacuum) on 16 vCPUs, summing to 1.9 h.", "r²SCAN single point, 5 runs: from 16 s (22 atoms, 45 k-points) to 30 s (22 atoms, 44 k-points) on 4 vCPUs, summing to 2.0 min.", "r²SCAN single point with band energies (22 atoms, 3×3×3 k-mesh, bands at 1 k-point): 7 s on 4 vCPUs (AMD EPYC).", "HSE06 single point (22 atoms, 3×3×3 k-mesh): 15 s on 16 vCPUs (AMD EPYC).", "Together these used 37 vCPU-hours.", "These runs were for 7 cuts of its faces together."]}}